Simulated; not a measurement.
{"formula": "Zr2CBi", "space_group": "R-3m", "property": "orbital make-up of the electronic states", "method": {"name": "r²SCAN, with Löwdin's projections of the states", "program": "our DFT code", "known_error": "In our tests on 61 crystals, our DFT code and VASP agreed within 0.05 eV on a centre and 1 point on a share nine times in ten, but another choice of orbitals often changes a share by 10 to 60% of itself, and typically moves a centre by 0.1 eV, or by 0.3 for an early metal's d and 0.7 for a metal's p."}, "notes": ["Our DFT code projects the states on free atoms' orbitals, made orthogonal by Löwdin's method, and our own script averages over energy, so counts and shares are approximate.", "A shell's centre is the mean energy of the middle 80% of its filled states, over all its element's atoms, and its marks are the means around their 10% and 90% points. Its count includes its share of the bonds, so a formally empty shell has one too.", "Energies are from the Fermi level, and states are counted down to −17 eV. A shell may have gaps between its marks, so its centre is a mean and needn't be a level. Weight in a distant band can pull a mark far out, and the centre too.", "Densities of states are of both spins, and are converged to about 5%, except beside narrow peaks and in dips. Those at the Fermi level are averaged over about 0.1 eV, so beside a steep edge they take in its tail.", "The rest of the states lies in shells that aren't named, such as most elements' outer s, or in no orbital, as between the atoms. Most metals' empty p shells aren't projected on, so their neighbours' counts and shares take in part of that weight.", "These states are calculated without spin–orbit coupling, which would split Bi 6p."], "structure": {"cell": {"a": 3.481, "c": 21.78}, "sites": [["Zr", "6c", 0, 0, 0.2794], ["C", "3a", 0, 0, 0], ["Bi", "3b", 0, 0, 0.5]], "relaxed_in": "r²SCAN", "starting_structure": "a calculated one from the Alexandria database"}, "values": {"filled_shells": {"Zr 4d": {"electrons_per_atom": 3.0, "centre_eV": null, "lower_mark_eV": null, "upper_mark_eV": -0.5}, "C 2p": {"electrons_per_atom": 3.3, "centre_eV": -3.56, "lower_mark_eV": -4.9, "upper_mark_eV": -2.7}, "Bi 6s": {"electrons_per_atom": 1.7, "centre_eV": -11.61, "lower_mark_eV": -13.1, "upper_mark_eV": -7.9}, "Bi 6p": {"electrons_per_atom": 3.5, "centre_eV": -3.41, "lower_mark_eV": -5.9, "upper_mark_eV": -0.9}}, "states_at_the_fermi_level_per_eV_per_atom": 0.49, "mean_states_per_eV_per_atom_in_ranges_from_the_fermi_level": {"−1.5 to 0 eV": 0.36, "−0.3 to 0 eV": 0.41, "0 to 0.3 eV": 0.69, "0 to 1.5 eV": 0.63}, "shares_at_the_fermi_level_percent": {"Zr 4d": 65, "Bi 6p": 27, "C 2p": 3, "Bi 6s": 1, "the rest": 4}, "states_at_the_fermi_level_per_eV_per_atom_of_its_element": {"Zr 4d": 0.64, "C 2p": 0.055, "Bi 6s": 0.016, "Bi 6p": 0.52}}, "ground_state": {"method": "r²SCAN", "program": "our DFT code", "energy_above_hull_meV_per_atom": 48, "magnetic_order": "none"}, "notes_on_the_results": {"notes": ["Part of Zr 4d lies far down, among the s bands, which pull its lower mark down to −7.9 eV, and can pull its centre too, which comes out at −2.89 eV, so neither is given as a value.", "Within 1.5 eV of the Fermi level the density of states, per eV and atom and averaged over about 0.1 eV, is highest (0.82) at +0.50 eV. It stays above half of that from −0.13 to +0.97 eV. Within 1.5 eV of the Fermi level it is lowest (0.23) at −1.15 eV.", "The remaining notes are on the crystal's structure and ground state.", "Another structure of this formula, one from Alexandria in space group P6_3/mmc, lies 46 meV per atom below the crystal."]}, "run_times": {"this_property": ["Our DFT code, r²SCAN single point with density of states (4 atoms, 12×12×12 k-mesh, 22×22×22 k-mesh for the density of states): 14 s on 16 vCPUs (Intel Xeon)."]}}